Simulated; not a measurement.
{"formula": "Ho2O2Se", "space_group": "P-3m1", "property": "Seebeck coefficient against doping and temperature", "of": {"carriers": "holes"}, "method": {"name": "Boltzmann equation at a constant relaxation time, on r²SCAN's bands with spin–orbit coupling", "program": "VASP 6.6.1 and BoltzTraP2 26.3.1", "known_error": "In our only tests with gaps over 1 eV in r²SCAN, on three oxides and TiCoSb, whose gaps reach 2.2 eV, it fell short of all 14 measured coefficients, typically by a third."}, "notes": ["The bands are VASP's, with its own PAW files, since our DFT code can't give spin–orbit coupling with the PAW files that we made to hold 4f in the core. So their gap without the coupling can differ from the ground state's.", "BoltzTraP2 interpolated the bands from 134 k-points that symmetry leaves distinct, and misses further points near the edges by about 1 meV.", "Each mass is that of one parabolic band with as many holes and the same conductivity or Seebeck coefficient.", "The values without an axis are for grains of all orientations side by side.", "While one sign of carrier conducts, the coefficient depends on how the relaxation time changes with energy, and not on its length. The second set of values has scattering in proportion to the density of states, which in doped crystals missed measurements by more, nearly always falling short, and sometimes had the wrong sign.", "Doping only moves the Fermi level in the static crystal's bands, which is crude at 10²¹ per cm³. Phonon drag and polarons are left out, and whether the crystal can be so doped or so heated isn't calculated.", "The remaining notes are on the crystal's structure and ground state.", "Ho is calculated as trivalent, with its 4f electrons held in the core, so their moment and levels are left out. Its PAW file is pslibrary's, regenerated with an added f projector that was set by agreement with VASP.", "The gap in r²SCAN is usually too narrow, but the 4f levels that are left out, above all Pr's and Tb's, can really lie inside a wide gap, and make the real one narrower still."], "caution": "Some of these results are doubtful; see the notes after them.", "structure": {"cell": {"a": 3.8, "c": 6.754}, "sites": [["Ho", "2d", "1/3", "2/3", 0.2915], ["O", "2d", "1/3", "2/3", 0.6253], ["Se", "1a", 0, 0, 0]], "relaxed_in": "r²SCAN", "starting_structure": "a measured one from the Crystallography Open Database"}, "values": {"net_doping_per_cm3": [1e+18, 1e+19, 1e+20, 1e+21], "seebeck_coefficient_microvolt_per_K": {"300 K": [484, 290, 124, 36], "600 K": [583, 386, 199, 73], "900 K": [642, 445, 253, 105]}, "seebeck_coefficient_with_scattering_by_density_of_states_microvolt_per_K": {"300 K": [418, 226, 75, 3], "600 K": [519, 322, 143, 27], "900 K": [577, 380, 191, 52]}, "seebeck_coefficient_by_axis_microvolt_per_K": {"a": {"300 K": [486, 292, 126, 36], "600 K": [584, 387, 200, 73], "900 K": [644, 446, 254, 106]}, "c": {"300 K": [461, 266, 94, 32], "600 K": [549, 352, 166, 60], "900 K": [608, 411, 221, 89]}}, "conductivity_over_relaxation_time_1e18_per_ohm_m_s": {"300 K": [0.04, 0.4, 3.7, 25], "600 K": [0.035, 0.35, 3.3, 25], "900 K": [0.032, 0.31, 3.0, 25]}, "conductivity_over_relaxation_time_by_axis_1e18_per_ohm_m_s": {"a": {"300 K": [0.057, 0.57, 5.3, 36], "600 K": [0.051, 0.5, 4.8, 37], "900 K": [0.046, 0.45, 4.4, 36]}, "c": {"300 K": [0.0067, 0.066, 0.5, 2.1], "600 K": [0.0046, 0.046, 0.39, 2.1], "900 K": [0.0035, 0.035, 0.32, 2.0]}}, "fermi_level_below_the_valence_band_top_eV": {"300 K": [-0.08, -0.02, 0.07, 0.31], "600 K": [-0.22, -0.1, 0.04, 0.29], "900 K": [-0.39, -0.21, -0.01, 0.28]}, "conductivity_mass_in_electron_masses": {"300 K": [0.7, 0.7, 0.76, 1.1], "600 K": [0.8, 0.8, 0.84, 1.1], "900 K": [0.89, 0.9, 0.93, 1.1]}, "seebeck_mass_in_electron_masses": {"300 K": [0.93, 0.94, 1.0, 1.2], "600 K": [1.0, 1.0, 1.0, 1.3], "900 K": [1.1, 1.1, 1.1, 1.3]}, "highest_power_factor_over_relaxation_time_1e10_W_per_m_K2_s": {"300 K": 5.7, "600 K": 14, "900 K": 28}, "doping_at_that_power_factor_per_cm3": {"300 K": 9e+19, "600 K": 2e+20, "900 K": 1e+21}, "seebeck_coefficient_at_that_power_factor_microvolt_per_K": {"300 K": 129, "600 K": 149, "900 K": 105}, "gap_of_these_bands_eV": 2.37}, "ground_state": {"method": "r²SCAN", "program": "our DFT code", "energy_above_hull_meV_per_atom": 0, "magnetic_order_without_4f_moments": "none"}, "notes_on_the_results": {"notes": ["The bands have a gap of 2.37 eV, against a gap of 2.54 eV without spin–orbit coupling. The 4f electrons of Ho are held in the core. That leaves out their moments, which would scatter the carriers, and their levels, which may lie in the gap and trap them.", "Within 0.3 eV of their top, the valence bands have maxima at A (one valley) and at A (one valley, 0.29 eV lower). Valleys with a barrier of under 15 meV between them count as one.", "The highest power factor is sought among the dopings of 10¹⁷ to 10²¹ per cm³ that give the coefficient the carriers' own sign, and leave the Fermi level within 0.5 eV of the gap. At 900 K it is still rising at one of those limits.", "The remaining notes are on the crystal's structure and ground state.", "An estimate puts this formula's other structure higher. It rests on a stored DFT result in VASP's r²SCAN+rVV10, shifted by a fit to the scale of our DFT code's r²SCAN. Only the shift depends on a structure that a learned potential relaxed."]}, "run_times": {"this_property": ["VASP, r²SCAN single point, 2 runs (5 atoms): 19 s (75 k-points, light settings) and 25 s (288 k-points) on 4 vCPUs (AMD EPYC).", "VASP, r²SCAN single point with band energies (5 atoms, 144 k-points, bands at 131 k-points): 88 s on 4 vCPUs (AMD EPYC).", "VASP, r²SCAN+SOC single point with band energies, 3 runs (5 atoms, 144 k-points): from 1.9 min (bands at 11 k-points) to 3.4 min (bands at 90 k-points) on 16 vCPUs, summing to 8.3 min.", "BoltzTraP2, band interpolation and Boltzmann transport (5 atoms, 4 bands, 134 irreducible k-points): 6 s on 4 vCPUs (AMD EPYC).", "BoltzTraP2, band interpolation and search for valleys (5 atoms, 4 bands, 134 irreducible k-points): 3 s on 4 vCPUs (AMD EPYC).", "Together these used 2.4 vCPU-hours."]}}